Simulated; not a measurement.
{"material": "Fm-3m ThGe(100) on Fm-3m ScSe(100)", "family": "joints between two conductors", "design": {"substrate": "ScSe", "film": "ThGe", "fit": 1}, "method": "One abrupt interface between two stoichiometric slabs in vacuum, at 0 K, with the film strained to the substrate. Indices are on the axes of each space group's standard setting. Each crystal was relaxed beforehand in r²SCAN+rVV10 in VASP. The learned potential PET-MAD ranked its faces and endings, and with D3 chose the arrangement, and but for magnetic metals and some other magnets set the film's thinning and inner displacements and each slab's far face, which DFT holds as they are. r²SCAN+rVV10 in our DFT code (PAW, 480 eV, dipole correction) relaxed up to 6 Å on each side of the interface, and the same atoms of each slab alone, for up to three pairs of endings. The values are those of the pair with the highest work of separation less the cost of its two cuts, which is the potential's less what the bare slabs gain in DFT.", "check_against_measurements": {"summary": "The works were compared with published values for 30 pairs. The 6 pairs of solid elements, whose values rest on estimated surface energies, were 0.27 J/m² off (root mean square), but the 24 of a metal on a carbide, nitride or boride, mostly measured as liquid drops and then raised by 28% (the median by which the solid metals' calculated surface energies exceed their liquids' measured surface tensions), were 1.3 J/m² too high on average, and their differences hardly beat predicting none (1.15 against 1.26 J/m²). The work functions of 41 faces, nearly all of elements, were 0.31 eV off, and 0.11 eV too low on average. Works between other compounds, and the distance, are unchecked. About a fifth of the library was added after this comparison: most of its magnets, ordered alloys and semimetals, every crystal of over 24 atoms, and those with Pr, Nd or a noble gas.", "properties": {"work of separation": {"bar": "missed, with an error in a change of 1.18 J/m², against a bar of 0.45 and 1.44 for predicting no change", "least_change_taken_as_resolved": "1.45 J/m²"}, "contact potential": {"bar": "missed, with an error in a change of 0.41 eV, against a bar of 0.30 and 0.82 for predicting no change", "least_change_taken_as_resolved": "0.45 eV"}}}, "warnings": ["Nothing tests how far the two crystals would react in time, or whether this interface could be grown. Other faces, endings or oxygen contents can give very different values."], "substrate": {"formula": "ScSe", "space_group": "Fm-3m", "lattice_lengths_A": [5.454, 5.454, 5.454], "face": "(100)", "cells_in_the_ending": 1, "outer_planes_before_relaxing": "ScSe, ScSe at 2.7 Å", "on_the_relaxed_bare_face": "each element's outermost atom lies at a depth of 0.0 Å for Se and 0.5 Å for Sc", "bare_work_function_eV": 3.06}, "film": {"formula": "ThGe", "space_group": "Fm-3m", "lattice_lengths_A": [6.074, 6.074, 6.074], "face": "(100)", "cells_in_the_ending": 1, "outer_planes_before_relaxing": "ThGe, ThGe at 3.0 Å", "on_the_relaxed_bare_face": "each element's outermost atom lies at a depth of 0.0 Å for Ge and 0.1 Å for Th", "note": "The lattice lengths are the unstrained crystal's, and the bare levels the strained film's.", "bare_work_function_eV": 3.85}, "fit": "4 cells of ThGe(100) on 5 of ScSe(100), with [01-1] along [01-3], in 74.4 Å² and 82 atoms; the film is strained by +0.4% and +0.4% in the plane and +0.1% along its normal", "values": {"work_of_separation_J_per_m2": 1.0, "shortest_distance_across_A": 2.73, "contact_potential_eV": 0.79}, "standard_errors": {}, "definitions": {"work_of_separation_J_per_m2": "The energy to part the interface into two relaxed slabs, with the film still strained.", "shortest_distance_across_A": "The shortest distance between an atom of the substrate and one of the film.", "contact_potential_eV": "The film's work function less the substrate's, on the bare faces that join."}, "search": ["the learned potential PET-MAD, with D3's dispersion, relaxed 32 placings, and has a work of separation of 1.04 J/m² for this one", "ScSe ends, before relaxing and in one cell of its face, in ScSe, ScSe at 2.7 Å", "ThGe ends, before relaxing and in one cell of its face, in ThGe, ThGe at 3.0 Å"], "other_endings": [], "bonding": "shortest distance across 2.73 Å (Ge–Sc, the film's atom first); contacts within 1.17 times their covalent radii and 0.7 Å of both atoms' shortest: Ge–Sc 6.7 per nm² at 2.73–3.37 Å, Th–Se 5.4 per nm² at 3.30–3.33 Å, Th–Sc 5.4 per nm² at 3.51–3.52 Å", "structure": {"cell_A": [[3.856, 7.713, 0.0], [-7.713, 3.856, 0.0], [0.0, 0.0, 38.4]], "symbols": "Sc Se Sc Se Sc Se Sc Se Sc Se Sc Se Sc Se Sc Se Sc Se Sc Se Sc Se Sc Se Sc Se Sc Se Sc Se Sc Se Sc Se Sc Se Sc Se Sc Se Sc Se Sc Se Sc Se Sc Se Sc Se Th Ge Th Ge Th Ge Th Ge Th Ge Th Ge Th Ge Th Ge Th Ge Th Ge Th Ge Th Ge Th Ge Th Ge Th Ge Th Ge", "substrate_atoms": 50, "positions_from_the_learned_potential_A": [[-3.86, 3.85, 7.99], [-1.93, 5.77, 7.63], [-1.93, 5.77, 10.41], [-3.86, 3.85, 10.55], [-3.86, 3.86, 13.2], [-1.93, 5.78, 13.2], [-1.97, 5.76, 15.91], [-3.9, 3.85, 15.98], [-3.98, 3.67, 18.88], [-2.12, 5.73, 18.64], [-3.86, 7.7, 7.99], [-1.93, 9.63, 7.63], [-1.93, 9.63, 10.41], [-3.86, 7.7, 10.55], [-3.86, 7.71, 13.2], [-1.93, 9.64, 13.2], [-1.91, 9.59, 15.91], [-3.86, 7.71, 15.98], [-3.87, 7.71, 19.05], [-1.88, 9.45, 18.64], [-3.86, 11.56, 7.99], [-5.79, 5.77, 7.63], [-5.79, 5.77, 10.41], [-3.86, 11.56, 10.55], [0.0, 0.0, 13.2], [-5.78, 5.78, 13.2], [-5.81, 5.83, 15.91], [-7.66, 3.86, 15.98], [-7.59, 4.03, 18.87], [-5.84, 5.97, 18.64], [-0.0, 3.85, 7.99], [1.93, 5.77, 7.63], [1.93, 5.77, 10.41], [-0.0, 3.85, 10.55], [-0.0, 3.86, 13.2], [1.93, 5.78, 13.2], [1.98, 5.81, 15.91], [-0.0, 3.91, 15.97], [-0.15, 4.0, 18.84], [2.12, 5.85, 18.63], [-0.0, 7.7, 7.99], [-1.93, 1.92, 7.63], [-1.93, 1.92, 10.41], [-0.0, 7.7, 10.55], [-0.0, 7.71, 13.2], [-1.93, 1.93, 13.2], [-1.92, 1.93, 15.76], [0.01, 7.67, 15.98], [0.19, 7.61, 18.9], [-1.92, 1.94, 18.3], [-1.96, 1.92, 30.6], [-0.99, 8.67, 30.77], [-0.99, 8.67, 27.66], [-1.96, 1.92, 27.67], [-1.96, 1.93, 24.66], [-0.98, 8.68, 24.67], [-1.07, 8.73, 21.78], [-1.99, 1.92, 21.25], [-0.03, 5.77, 30.6], [-2.92, 4.81, 30.77], [-2.92, 4.81, 27.66], [-0.03, 5.78, 27.67], [-0.03, 5.78, 24.64], [-2.92, 4.81, 24.67], [-2.87, 4.88, 21.78], [-0.03, 5.78, 21.36], [-5.81, 3.85, 30.6], [2.86, 6.74, 30.77], [2.86, 6.74, 27.66], [-5.82, 3.85, 27.67], [-5.82, 3.86, 24.64], [2.85, 6.77, 24.67], [2.81, 6.68, 21.78], [-5.82, 3.86, 21.36], [-3.89, 7.7, 30.6], [0.93, 2.88, 30.77], [0.94, 2.89, 27.66], [-3.89, 7.71, 27.67], [-3.89, 7.71, 24.7], [0.91, 2.89, 24.67], [0.99, 2.84, 21.77], [-3.89, 7.71, 21.7]], "relaxed_positions_A": [[-3.86, 3.85, 7.99], [-1.93, 5.77, 7.63], [-1.93, 5.77, 10.41], [-3.86, 3.85, 10.55], [-3.86, 3.86, 13.2], [-1.93, 5.78, 13.2], [-1.96, 5.75, 16.0], [-3.88, 3.86, 15.93], [-4.01, 3.79, 18.67], [-2.08, 5.73, 18.7], [-3.86, 7.7, 7.99], [-1.93, 9.63, 7.63], [-1.93, 9.63, 10.41], [-3.86, 7.7, 10.55], [-3.86, 7.71, 13.2], [-1.93, 9.64, 13.2], [-1.89, 9.61, 16.0], [-3.86, 7.71, 15.98], [-3.86, 7.71, 18.97], [-1.87, 9.49, 18.7], [-3.86, 11.56, 7.99], [-5.79, 5.77, 7.63], [-5.79, 5.77, 10.41], [-3.86, 11.56, 10.55], [0.0, 0.0, 13.2], [-5.78, 5.78, 13.2], [-5.82, 5.81, 16.0], [-7.68, 3.85, 15.93], [-7.54, 3.9, 18.68], [-5.84, 5.93, 18.7], [-0.0, 3.85, 7.99], [1.93, 5.77, 7.63], [1.93, 5.77, 10.41], [-0.0, 3.85, 10.55], [0.0, 3.86, 13.2], [1.93, 5.78, 13.2], [1.96, 5.82, 16.0], [0.0, 3.89, 15.93], [-0.05, 4.03, 18.67], [2.08, 5.84, 18.7], [-0.0, 7.7, 7.99], [-1.93, 1.92, 7.63], [-1.93, 1.92, 10.41], [-0.0, 7.7, 10.55], [0.0, 7.71, 13.2], [-1.93, 1.93, 13.2], [-1.92, 1.93, 15.89], [0.0, 7.68, 15.93], [0.06, 7.56, 18.68], [-1.92, 1.93, 18.47], [-1.96, 1.92, 30.7], [-1.0, 8.67, 30.87], [-1.0, 8.67, 27.75], [-1.97, 1.92, 27.77], [-1.97, 1.92, 24.76], [-1.0, 8.66, 24.75], [-1.03, 8.74, 21.81], [-1.97, 1.92, 21.7], [-0.04, 5.77, 30.7], [-2.93, 4.81, 30.87], [-2.93, 4.81, 27.75], [-0.04, 5.78, 27.77], [-0.04, 5.78, 24.72], [-2.94, 4.81, 24.75], [-2.86, 4.84, 21.81], [-0.03, 5.77, 21.51], [-5.82, 3.84, 30.7], [2.86, 6.74, 30.87], [2.86, 6.74, 27.75], [-5.82, 3.85, 27.77], [-5.82, 3.85, 24.72], [2.87, 6.74, 24.75], [2.78, 6.71, 21.8], [-5.83, 3.85, 21.51], [-3.89, 7.7, 30.7], [0.93, 2.88, 30.87], [0.93, 2.88, 27.75], [-3.9, 7.71, 27.77], [-3.89, 7.71, 24.74], [0.92, 2.89, 24.75], [0.96, 2.81, 21.81], [-3.89, 7.71, 21.7]], "largest_force_eV_per_A": 0.017}, "run_times": ["structure search with the learned potential PET-MAD and D3 (82 atoms): 60 s on 16 vCPUs (AMD EPYC).", "r²SCAN+rVV10 relaxation of a slab in our DFT code, 3 runs (32 to 82 atoms): 66 to 436 s each on 16 vCPUs (Intel Xeon).", "r²SCAN+rVV10 single point of a slab in our DFT code, 3 runs (32 to 82 atoms): 22 to 306 s each on 16 vCPUs (AMD EPYC, Intel Xeon)."]}